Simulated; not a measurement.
{"film": "Ni2Al3", "face": "Ni₂Al₃(10-11)", "precursor": "Ni(PF3)4", "co_reactants": ["Al(CH3)3", "H2"], "about": "A calculated cycle of thermal atomic layer deposition (ALD), in growth on one face of the film itself, so it says nothing of nucleation on another material. Its values are calculated, and use a measurement only where they say so. The precursor and the process may never have been tried, and volatility wasn't calculated. * marks an adsorbed species, (g) a gas and (s) a solid. Formulas show which atoms are joined, and no multiple bonds.", "caveat": "In rev-vdW-DF2's tests of this slab with Cl, CO and an adatom, a finer k-mesh than the energies' moved an energy of adsorption by up to 0.01 eV (0.9%), a wider cell (where the site was the same) by 0.01 eV (0.9%), and more held layers by 0.04 eV (2.9%), where the percentages are of those energies' mean size.", "series": ["Thermal ALD on Ni₂Al₃(10-11) with Al(CH3)3 and then H2, in which the metal's precursor changes", "Thermal ALD on Ni₂Al₃(10-11) from Ni(PF3)4, in which the co-reactant changes", "Thermal ALD from Ni(PF3)4 and Al(CH3)3 and then H2, in which the film or its face changes"], "conditions": "Ni(PF3)4 at 10 Pa for 2 s, then Al(CH3)3 at 100 Pa for 10 s, then H2 at 100 Pa for 10 s, each followed by 5 s in vacuum. Single Al(CH3)3 units are in equilibrium with larger molecules, which are taken to land as such units with no barrier.", "method": {"slab": "The slab was cut from the crystal at rev-vdW-DF2's lattice (a = 4.023, c = 4.895 Å), and is 8.5 Å thick, with its lowest 56% of atoms held and Al outermost. In rev-vdW-DF2 it had the lowest surface energy of 27 endings of 9 low-index faces that aren't polar, each in its smallest cell, at chemical potentials midway between those of the film's equilibria with its two neighbouring solids.", "dft": "Plane-wave PAW DFT in our DFT code. Each adsorbed fragment and each step was calculated alone on a slab about 11 to 14 Å wide. Learned potentials proposed poses and paths, and rev-vdW-DF2 gave the structures and the adsorbates' harmonic vibrations. r²SCAN+rVV10, optB88-vdW and RPBE are single points on those. optB88-vdW is close kin to rev-vdW-DF2, so their agreement shows little. RPBE has no dispersion, and can leave a molecule unbound on those structures, which acts as a false barrier to its landing, so its kinetics means little for bulky precursors.", "network": "The steps were listed by rule: the loss of each ligand, the scissions of small fragments, chosen transfers of H and of ligands, and the ways to volatile products. A step outside that list may be faster. A metal complex or silane that any of our cycles doses is taken only in the pose in which it lands, even where a step makes it on the face. Some have a form that is lower by 0.2 to about 2 eV, so such a step can be far too slow. No step here joins C* to C2*, which can matter. The co-reactant by itself runs on all this cycle's steps, which depend on the precursor's ligands, so its own deposit, and whether growth counts as self-limited, can differ greatly between cycles on one face.", "rates": "Harmonic transition-state theory, on the adsorbates' own modes less a saddle's lowest, with those under 50 cm⁻¹ raised to that, and ideal gases with their full entropy. There's no tunnelling, and equivalent paths count once. Diffusion and a molecule's landing in its adsorbed state are assumed to have no barrier. An atom joins or leaves a solid, with no barrier, as a bare adatom. On a flat face a lone one usually lies well above the solid, so the last ligand may leave more easily at a real step or island. A metal atom can also do so with one of the face's O, as at a kink, and in a further run with one halogen. Either can give etching, which may or may not be real. Where DFT's layers of a compound film's own elements, or of Al or Zn, gather into islands, atoms also pass straight between those and the solids, which can speed etching as well as growth, though a step's values are a lone adatom's. Other atoms first have to leave theirs.", "simulation": "Our own mean-field rate equations, with 15 sites a nm² and nothing fitted to measurements, ran from the clean face for up to 100 cycles. Residues can go on building up for thousands, so even a growth that isn't marked as still changing may later fall, or stop. By-products never return, one with a metal, Si or B but no C or H leaves no faster than its vapour pressure in that functional allows (where it isn't also a reactant, and the calculated solids and 100 Pa of O2 can make it up; RPBE's is often many powers of ten above the others', and can give false etching), and the face keeps its structure. In a cycle, residues stay on top and block the face, and a solid that their chemical potentials favour is only noted. The precursor was also run by itself, on the steps that all its cycles on this face share, and once more with its metal's carbides, nitrides, oxides and phosphides free to grow and one atomic layer of the film within reach. Any carbon of its own can also become graphite, with no barrier, in a third such run, and in no other. In those three its own O, and its N except on a nitride, are crowded as its other fragments are. No other solid has a surface of its own, so the model can miss the growth of an oxide that ends a real window. The cycles ended sooner only where they repeated exactly, or were very slow to integrate. Any others are marked as still changing if their deposit varied by over 5% plus 0.005 atoms a nm² in the last 30, unless they swing. A swing's mean can depend on the time steps. The metal and each calculated compound of the film's two elements can grow, with no barrier to nucleation or to mixing, though a bare metal atom reaches a compound only through its pure solid, and one atomic layer of the earlier film can react in each cycle, or in the whole of a reactant's run by itself. Many windows rest on that depth. Bare foreign adatoms that are under 1e-20 a site name no solid, unless the face also holds islands of them, or bare carbon chains.", "crowding": "A fragment's binding weakens as in DFT's layers of it, or of one with the same two or more atoms other than H, and steeply beyond the densest, which a small cell can make too sharp for a large ligand. Any other, and NH3, is raised by the layer's spreading pressure times its van der Waals footprint, and if it's volatile by at most its binding. Any attraction in DFT's layers is left out, unless single atoms gather into islands. A gas with a calculated vapour pressure counts as volatile above 1e-4 Pa, a sharp switch that can itself start or stop the growth. Only this cycle's own layers lend their curves, so another cycle on this face may crowd the same fragment differently. A molecule that may lie on top of the layer takes almost no room, so one that evaporates slowly can pile up past a layer. A metal complex's saddle is raised as its reactants are, and any other by the mean of its two sides. There are no hydrogen bonds between unlike species, so NH3 and H2O are hindered too much. In 5678 of our rev-vdW-DF2 calculations of a fragment or a saddle in a layer of another, made after this rule was chosen, the mean rise was 0.52 eV, and 0.80 eV by this rule, whose mean error was 0.50 eV (77% of the rises' mean size). 40% of those layers were of O, CO, Cl or F, and 75% on pure metals. A full layer can jam, since a step's products need their whole size in it, which can give a false lack of growth. Growth can be very sensitive to those sizes: making one residue 7% smaller cut one cycle's a hundredfold, and giving fragments that differ only in H their own sizes, in place of one, moved some onsets by over 200 K, in several functionals alike. The model also assumes that H crowds only H, that bare metal atoms crowd only each other, that a co-reactant's own O, N, halogen, Si, B, Al or Zn species crowd only each other (but for O beside a halide or oxide precursor), and that all the rest crowd each other. In DFT's layers those groups do crowd each other. The assumption stands in for a real layer's defects and for reactions on top of it, so the groups' amounts can add up to more than a real face holds. One further run has a single group."}, "checks_against_measurements": ["This model missed our pass mark against published processes (70% of each outcome right, and temperatures within 50 K, better than guessing their median and 75% in order). So did an earlier version, whose cases guided its changes. It ran at its own doses, on flat faces, and is fitted to no case, but wasn't built blind to any. Growth counted, self-limited or not, at any temperature that the paper tried, unless one foreign solid stayed favoured. The figures are rev-vdW-DF2's. Its new cases are too few for a pass. Of 6 processes that grew the metal, it grew it in 3, but all of those are just old cases with one more dose. In 6 that grew an oxide or a nitride, it grew no metal, but nothing else either. For 7 precursors, its temperatures of decomposition were a mean 219 K from the published ones (42% of the absolute temperature; +162 K with its sign), or 120 K (23%; +40 K) if their carbon can become graphite, against 85 K for guessing their median. Many of the published ones are only upper bounds, and one is disputed. On the old cases, which are no test of the changes, it grew the metal in 19 of the 24 that did (RPBE in 4, and rev-vdW-DF2 in 2 if every adsorbate crowds every other), and wrongly in 3 of the 11 that didn't. It was off by 78 K (16%; +58 K) in 18 lowest reported temperatures of growth, against 47 K for guessing, and by 267 K (50%; +255 K) in 8 of decomposition, or 126 K (24%; +37 K) with graphite, against 86 K. Temperatures outside 50 to 650 °C count as those ends, and without graphite 9 of the 15 precursors didn't decompose below 650 °C. Most of the processes that grew the metal burn the ligands of Ru, Rh or Ir, and none confirms the model's growth from a chloride, or of a silicide or an aluminide.", "The model also missed our pass mark on published processes for Co, Cu, Ni, Pt, W and four nitrides, with no silicide or aluminide among them. They were listed beforehand, but the model was then changed after runs on closely related cycles, and a few weren't calculated. In rev-vdW-DF2 it grew the metal in 13 of 15 that did (7 if every adsorbate crowds every other, and 4 in RPBE), though two of those were only a Cu precursor's own decomposition. The count stayed at 13 until more of nitrogen's steps were added, which made it 14, but that came after these results had been seen, so the gain is no test. It grew the metal in just 2 of 12 more that had been set aside as poorer tests. It grew a conducting nitride in 2 of 10 that did, and only from 450 °C. Of 28 that gave an oxide, another nitride or nothing, it wrongly grew the conductor in 11 (4 with that crowding), and nothing in 14. With O₂ or O₃ as the only co-reactant, all 12 processes of Co, Cu, Ni and W really gave oxides, but it gave the metal in 7. It was off by a mean 122 K (23% of the absolute temperature; +89 K with its sign) in 11 lowest reported temperatures of growth, most of all on the nitrides, against 79 K for guessing their median. In 11 temperatures of decomposition, many only bounds and none on Cu or Ni, it was off by 264 K (51%; +264 K), or 135 K (26%; +84 K) with graphite, against 66 K. Those figures count as 650 °C the 2 that didn't grow below that, and the 7 that didn't decompose (1 with graphite).", "Against the tabulated enthalpies of 26 whole reactions of 12 precursors (halides, carbonyls and RuO₄), for each molecule of precursor, the mean absolute error was 1.57 eV (47% of the mean size) in rev-vdW-DF2, 1.59 (47%) in r²SCAN+rVV10, 1.94 (57%) in optB88-vdW and 1.76 (52%) in RPBE. Every one was too far uphill in every method, so the methods' spread doesn't show this error. VASP repeated three of them in all but RPBE, and was a further 0.05 to 0.36 eV uphill (2% to 13% of the error). In rev-vdW-DF2, 93 differences between them of over 0.3 eV (5.1 on average) were 15% off, and 95% had the right sign. So rev-vdW-DF2 missed our pass mark (0.5 eV and 15%). For 3 that burn two precursors' ligands, the mean absolute error was 5.53 eV (8.9% of the mean size) in rev-vdW-DF2, 4.46 (7.1%) in r²SCAN+rVV10, 5.67 (9.1%) in optB88-vdW and 4.88 (7.8%) in RPBE. So rev-vdW-DF2 missed our pass mark (the same).", "Against 15 barriers of small molecules on Ru, Rh, Ir and NiAl, derived from measurements (three are those of functionals that match molecular beams, one of them RPBE), the mean absolute error was 0.41 eV (46% of the mean size) in rev-vdW-DF2, 0.50 (55%) in r²SCAN+rVV10, 0.35 (39%) in optB88-vdW and 0.16 (18%) in RPBE. On average rev-vdW-DF2 put the 7 from the gas 0.56 eV (77%) too low, the 5 splittings on the surface 0.29 eV (31%) too low and the 3 recombinations 0.28 eV (22%) too high. In rev-vdW-DF2, 29 differences between them of over 0.2 eV (0.87 on average) were 58% off, and 86% had the right sign. So rev-vdW-DF2 missed our pass mark (0.2 eV and 25%, with differences under 50% off and 85% right in sign). RPBE met it. Trends between faces are barely tested. No measured case had a halogen, a precursor or a large ligand, or was on Mo or a silicide.", "Against 9 binding energies of H, O and small molecules on Ru, Rh and Ir, derived from measurements, the mean absolute error was 0.33 eV (29% of the mean size) in rev-vdW-DF2, 0.49 (43%) in r²SCAN+rVV10, 0.33 (29%) in optB88-vdW and 0.29 (25%) in RPBE. In rev-vdW-DF2, all of them were too strong. RPBE's error is mostly that of NH₃ and two alkanes, which it binds too weakly or not at all. In rev-vdW-DF2, 7 differences between them of over 0.2 eV (0.61 on average) were 25% off, and 100% had the right sign. So rev-vdW-DF2 missed our pass mark (0.2 eV and 25%, with differences under 50% off and 85% right in sign). Trends between faces are barely tested. No measured case had a halogen, a precursor or a large ligand, or was on Mo or a compound."], "this_network": {"fragments": 52, "steps": {"with a saddle": 64, "with no saddle on their lowest proposed path": 3, "with an estimated top": 1, "dropped, since a fragment of theirs falls apart by itself": 1}, "layers": 13}, "how_steps_are_given": "Each functional's list is the reaction energy and the barrier (electronic, in eV), and log10 of the rate constant per second at 200, 300 and 400 °C. All are for the bare face, and count from reactants that lie apart, so crowding changes them. A rate is the constant times each reactant's coverage, and a landing's is for one site at its dose's pressure. The bonds and the prefactor are rev-vdW-DF2's, and the prefactor goes with the electronic barrier at 300 °C. The lists of fastest steps rank only scissions, chosen transfers and desorption, and not additions or most other reverse steps, which may be faster.", "cycle": {"simulation": "rev-vdW-DF2's at 400 °C", "outcome": "no growth of Ni2Al3, with solid C favoured; the co-reactant by itself, from the clean face, goes on depositing its own metal", "route": "A closed route for one unit of film, which doesn't run at any useful rate. It's pieced together from the commonest steps in any of that simulation's cycles, with a preference for taking up a co-reactant and for ordinary by-products.", "net": {"reaction": "2 Ni(PF3)4(g) + 3 Al(CH3)3(g) + 9/2 H2(g) → Ni2Al3(s) + 8 PF3(g) + 9 CH4(g)", "electronic energy, and free energy at 200, 300 and 400 °C with each gas at 1 bar, in eV": {"rev-vdW-DF2": [-5.33, -9.63, -10.57, -11.47], "r²SCAN+rVV10": [-4.39, -8.69, -9.63, -10.53], "optB88-vdW": [-4.91, -9.21, -10.15, -11.05], "RPBE": [-6.39, -10.69, -11.63, -12.52]}, "agreement": "The functionals agree on the sign at 300 °C, where they differ by up to 2.00 eV, or 19% of its mean size.", "by_other_methods": {"about": "Enthalpy at 298 K, partly from measurement. The gases and the solid's free atoms are in each method, in Gaussians, with rev-vdW-DF2's vibrations. The atoms condense by their elements' measured enthalpies of sublimation (CRC Handbook, 2000), and a compound forms from its elements in rev-vdW-DF2. It has no spin–orbit coupling, whose lowering of a heavy atom would put deposition further downhill. No rate or simulation uses it. Against the tabulated enthalpies of 12 reductions of gaseous halides and oxides by H₂, the mean absolute error was 0.46 eV (20% of the mean size) in ωB97M-V, 0.55 (23%) in ωB97M(2) and 0.35 (15%) in CCSD(T). So ωB97M-V missed our pass mark (0.5 eV and 15%). On the 26 reactions by which the slabs' methods were checked, the mean absolute error was 0.72 eV (21% of the mean size) in ωB97M-V, 0.85 (25%) in ωB97M(2) and 0.32 (9.4%) in CCSD(T). On the 3 that burn ligands, the mean absolute error was 1.68 eV (2.7% of the mean size) in ωB97M-V, 1.68 (2.7%) in ωB97M(2) and 0.32 (2.1%) in CCSD(T) (on the 1 that gave a value). No scored case had Rh or Ir. The double hybrid ωB97M(2) can break down on Ni and Co complexes: it gives 4.0 eV for Ni(CO)4 → Ni + 4 CO, over twice CCSD(T)'s 1.9. No scored case had Co.", "enthalpy_at_25_°C_eV": {"CCSD(T)": -4.64, "ωB97M-V": -6.03, "ωB97M(2)": -0.82}}}, "doses": [{"dose": "Ni(PF3)4", "sum": "2 Ni(PF3)4(g) + 3 Al* → Ni2Al3(s) + 8 PF3(g)", "steps": [{"step": "Ni(PF3)4(g) → Ni(PF3)4*", "times": "2", "rev-vdW-DF2": [-0.5, 0.0, 3.6, 3.6, 3.3], "r²SCAN+rVV10": [-0.57, 0.0, 3.6, 3.6, 3.5], "optB88-vdW": [-0.68, 0.0, 3.6, 3.6, 3.5], "RPBE": [0.2, 0.2, -3.0, -2.4, -2.0]}, {"step": "Ni(PF3)4* → Ni(PF3)3* + PF3*", "times": "2", "note": "Its top isn't a converged saddle, but is held where a learned potential's was.", "rev-vdW-DF2": [-2.36, 5.4, 6.7, 7.6], "r²SCAN+rVV10": [-2.32, 0.97, 3.2, 4.9, 6.1], "optB88-vdW": [-2.4, 0.68, 6.4, 7.5, 8.3], "RPBE": [-1.64, 1.47, -2.0, 0.6, 2.4], "log10_prefactor": 13.5}, {"step": "Ni(PF3)3* → Ni(PF3)2* + PF3*", "times": "2", "note": "Its lowest proposed path had no saddle. Any further barrier is the height of a pose on that path over the lowest one.", "rev-vdW-DF2": [-2.0, 0.03, 12.8, 12.9, 13.0], "r²SCAN+rVV10": [-2.06, 0.0, 13.0, 13.1, 13.1], "optB88-vdW": [-2.03, 0.05, 12.5, 12.7, 12.8], "RPBE": [-1.81, 0.2, 11.0, 11.4, 11.7], "log10_prefactor": 13.2}, {"step": "Ni(PF3)2* → Ni(PF3)* + PF3*", "times": "2", "rev-vdW-DF2": [-0.39, 1.09, 1.4, 3.4, 4.8], "r²SCAN+rVV10": [-0.04, 1.28, -0.7, 1.7, 3.4], "optB88-vdW": [-0.48, 1.08, 1.4, 3.4, 4.8], "RPBE": [-0.28, 1.17, 0.5, 2.6, 4.1], "bonds_at_the_saddle": "Ni–P 2.61 Å", "log10_prefactor": 12.9}, {"step": "Ni(PF3)* → Ni* + PF3*", "times": "2", "rev-vdW-DF2": [-0.16, 0.94, 3.2, 4.9, 6.1], "r²SCAN+rVV10": [0.12, 1.12, 1.4, 3.4, 4.8], "optB88-vdW": [-0.28, 0.9, 3.7, 5.3, 6.5], "RPBE": [0.01, 0.95, 3.1, 4.9, 6.1], "bonds_at_the_saddle": "Ni–P 2.98 Å", "log10_prefactor": 13.2}, {"step": "PF3* → PF3(g)", "times": "8", "rev-vdW-DF2": [1.82, 1.82, -2.6, 0.6, 2.9], "r²SCAN+rVV10": [1.93, 1.93, -3.8, -0.3, 2.0], "optB88-vdW": [1.91, 1.91, -3.5, -0.1, 2.2], "RPBE": [1.19, 1.19, 4.1, 6.1, 7.6], "log10_prefactor": 16.6}, {"step": "Ni* → Ni(s)", "times": "2", "reaction_energy_eV": {"rev-vdW-DF2": 0.06, "r²SCAN+rVV10": -0.2, "optB88-vdW": 0.13, "RPBE": 0.2}}, {"step": "2/3 Ni(s) + Al* → 1/3 Ni2Al3(s)", "times": "3", "reaction_energy_eV": {"rev-vdW-DF2": -0.96, "r²SCAN+rVV10": -1.05, "optB88-vdW": -0.91, "RPBE": -0.89}}]}, {"dose": "Al(CH3)3", "sum": "6 Al(s) + 3 Al(CH3)3(g) → 9 Al(CH3)*", "steps": [{"step": "Al(CH3)3(g) → Al(CH3)3*", "times": "3", "rev-vdW-DF2": [-1.17, 0.0, 5.0, 4.9, 4.9], "r²SCAN+rVV10": [-1.32, 0.0, 5.0, 4.9, 4.9], "optB88-vdW": [-1.18, 0.0, 5.0, 4.9, 4.9], "RPBE": [-0.38, 0.0, 3.7, 3.2, 2.9]}, {"step": "Al(CH3)3* → Al(CH3)2* + CH3*", "times": "3", "rev-vdW-DF2": [-0.58, 0.0, 12.8, 12.7, 12.7], "r²SCAN+rVV10": [-0.64, 0.02, 12.5, 12.5, 12.5], "optB88-vdW": [-0.58, 0.0, 12.8, 12.8, 12.8], "RPBE": [-0.65, 0.0, 12.9, 12.8, 12.8], "bonds_at_the_saddle": "Al–C 2.43 Å", "log10_prefactor": 12.7}, {"step": "Al(CH3)2* → Al(CH3)* + CH3*", "times": "3", "rev-vdW-DF2": [-0.64, 0.01, 12.8, 12.8, 12.8], "r²SCAN+rVV10": [-0.61, 0.06, 12.3, 12.4, 12.5], "optB88-vdW": [-0.7, 0.0, 12.9, 12.9, 12.9], "RPBE": [-0.75, 0.0, 12.8, 12.8, 12.9], "bonds_at_the_saddle": "Al–C 2.41 Å", "log10_prefactor": 12.9}, {"step": "Al(s) → Al*", "times": "6", "reaction_energy_eV": {"rev-vdW-DF2": -0.08, "r²SCAN+rVV10": 0.0, "optB88-vdW": -0.17, "RPBE": -0.1}}, {"step": "Al* + CH3* → Al(CH3)*", "times": "6", "rev-vdW-DF2": [0.22, 0.93, 2.7, 4.4, 5.6], "r²SCAN+rVV10": [0.18, 0.99, 2.1, 3.9, 5.2], "optB88-vdW": [0.22, 0.98, 2.2, 4.0, 5.2], "RPBE": [0.11, 1.04, 1.6, 3.5, 4.8], "bonds_at_the_saddle": "Al–C 2.46 Å", "log10_prefactor": 12.6}]}, {"dose": "H2", "sum": "9 Al(CH3)* + 9/2 H2(g) → 6 Al(s) + 3 Al* + 9 CH4(g)", "steps": [{"step": "H2(g) → H2*", "times": "9/2", "rev-vdW-DF2": [-0.05, 0.0, 5.8, 5.7, 5.7], "r²SCAN+rVV10": [-0.05, 0.0, 5.8, 5.7, 5.7], "optB88-vdW": [-0.06, 0.0, 5.8, 5.7, 5.7], "RPBE": [0.01, 0.01, 5.8, 5.7, 5.7]}, {"step": "H2* → 2 H*", "times": "9/2", "rev-vdW-DF2": [-0.8, 0.24, 8.2, 8.4, 8.6], "r²SCAN+rVV10": [-0.92, 0.27, 7.9, 8.2, 8.4], "optB88-vdW": [-0.87, 0.26, 8.0, 8.3, 8.5], "RPBE": [-0.73, 0.32, 7.3, 7.7, 8.0], "bonds_at_the_saddle": "H–H 0.92 Å", "log10_prefactor": 10.6}, {"step": "Al(CH3)* + H* → Al* + CH4*", "times": "9", "rev-vdW-DF2": [0.25, 1.81, -6.1, -2.7, -0.4], "r²SCAN+rVV10": [0.35, 1.92, -7.2, -3.7, -1.2], "optB88-vdW": [0.31, 1.93, -7.3, -3.8, -1.3], "RPBE": [0.19, 1.82, -6.2, -2.8, -0.4], "bonds_at_the_saddle": "Al–C 2.22 Å, C–H 1.50 Å", "log10_prefactor": 13.2}, {"step": "CH4* → CH4(g)", "times": "9", "rev-vdW-DF2": [0.13, 0.13, 11.2, 11.2, 11.2], "r²SCAN+rVV10": [0.14, 0.14, 11.1, 11.2, 11.2], "optB88-vdW": [0.16, 0.16, 10.8, 11.0, 11.0], "RPBE": [-0.05, 0.0, 13.0, 12.8, 12.6], "log10_prefactor": 12.4}, {"step": "Al* → Al(s)", "times": "6", "reaction_energy_eV": {"rev-vdW-DF2": 0.08, "r²SCAN+rVV10": 0.0, "optB88-vdW": 0.17, "RPBE": 0.1}}]}]}, "competing_reactions": {"fastest_steps_of_each_reactant_and_ligand": {"Ni(PF3)4*": [{"step": "Ni(PF3)4* → Ni(PF3)4(g)", "rev-vdW-DF2": [0.5, 0.5, 12.2, 12.9, 13.1], "r²SCAN+rVV10": [0.57, 0.57, 11.5, 12.3, 12.9], "optB88-vdW": [0.68, 0.68, 10.3, 11.4, 12.1], "RPBE": [-0.2, 0.0, 13.0, 13.1, 13.1], "log10_prefactor": 17.3}, {"step": "Ni(PF3)4* → Ni(PF3)3* + PF3*", "values": "as above"}], "Al(CH3)3*": [{"step": "Al(CH3)3* → Al(CH3)2* + CH3*", "values": "as above"}, {"step": "Al(CH3)3* → Al(CH3)3(g)", "rev-vdW-DF2": [1.17, 1.17, 5.8, 7.8, 9.2], "r²SCAN+rVV10": [1.32, 1.32, 4.2, 6.5, 8.1], "optB88-vdW": [1.18, 1.18, 5.7, 7.8, 9.2], "RPBE": [0.38, 0.38, 13.0, 13.1, 13.1], "log10_prefactor": 18.1}], "H2*": [{"step": "H2* → H2(g)", "rev-vdW-DF2": [0.05, 0.05, 11.5, 11.4, 11.3], "r²SCAN+rVV10": [0.05, 0.05, 11.5, 11.4, 11.3], "optB88-vdW": [0.06, 0.06, 11.3, 11.3, 11.2], "RPBE": [-0.01, 0.0, 12.1, 11.9, 11.8], "log10_prefactor": 11.8}, {"step": "H2* → 2 H*", "values": "as above"}], "PF3*": [{"step": "PF3* → PF2* + F*", "note": "Its lowest proposed path had no saddle. Any further barrier is the height of a pose on that path over the lowest one. In DFT further bonds parted beyond its top.", "rev-vdW-DF2": [0.0, 13.0, 13.1, 13.1], "r²SCAN+rVV10": [-0.87, 0.0, 13.0, 13.1, 13.1], "optB88-vdW": [-0.78, 0.0, 13.0, 13.1, 13.1], "RPBE": [-0.94, 0.0, 13.0, 13.1, 13.1], "log10_prefactor": 13.1}, {"step": "PF3* → PF3(g)", "values": "as above"}], "CH3*": [{"step": "CH3* → CH2* + H*", "rev-vdW-DF2": [-0.02, 1.44, -1.7, 0.7, 2.4], "r²SCAN+rVV10": [0.0, 1.56, -2.9, -0.3, 1.5], "optB88-vdW": [-0.07, 1.49, -2.2, 0.3, 2.1], "RPBE": [0.02, 1.5, -2.4, 0.2, 1.9], "bonds_at_the_saddle": "C–H 1.63 Å", "log10_prefactor": 13.4}, {"step": "CH3* → CH3(g)", "rev-vdW-DF2": [2.63, 2.63, -11.2, -6.5, -3.3], "r²SCAN+rVV10": [2.53, 2.53, -10.2, -5.7, -2.6], "optB88-vdW": [2.64, 2.64, -11.3, -6.7, -3.4], "RPBE": [2.27, 2.27, -7.3, -3.3, -0.6], "log10_prefactor": 16.6}]}, "the_precursor_alone": {"about": "One dose and purge of the precursor on the clean face at 400 °C, in rev-vdW-DF2's simulation.", "gases_given_off_less_taken_up_per_nm2": {"Ni(PF3)4(g)": -0.068, "AlF(g)": 0.053}, "left_on_each_nm2": {"F*": 0.76, "Al*": 0.39, "P*": 0.27}, "one_of_its_routes": "4 Ni2Al3(s) + Ni(PF3)4(g) → 3 Ni3Al4(s) + 12 F* + 4 P*", "steps": [{"step": "Ni(PF3)4(g) → Ni(PF3)4*", "values": "as above"}, {"step": "Ni(PF3)4* → Ni(PF3)3* + PF3*", "values": "as above"}, {"step": "Ni(PF3)3* → Ni(PF3)2* + PF3*", "values": "as above"}, {"step": "Ni(PF3)2* → Ni(PF3)* + PF3*", "values": "as above"}, {"step": "Ni(PF3)* → Ni* + PF3*", "values": "as above"}, {"step": "PF3* → PF2* + F*", "times": "4", "values": "as above"}, {"step": "PF2* → PF* + F*", "times": "4", "note": "Its lowest proposed path had no saddle. Any further barrier is the height of a pose on that path over the lowest one. In DFT further bonds parted beyond its top.", "rev-vdW-DF2": [-2.06, 0.0, 13.0, 13.1, 13.1], "r²SCAN+rVV10": [-2.21, 0.0, 13.0, 13.1, 13.1], "optB88-vdW": [-2.06, 0.0, 13.0, 13.1, 13.1], "RPBE": [-2.09, 0.0, 13.0, 13.1, 13.1], "log10_prefactor": 13.1}, {"step": "PF* → F* + P*", "times": "4", "rev-vdW-DF2": [-2.32, 0.39, 8.6, 9.3, 9.8], "r²SCAN+rVV10": [-2.53, 0.47, 7.8, 8.7, 9.3], "optB88-vdW": [-2.42, 0.35, 9.0, 9.7, 10.1], "RPBE": [-2.19, 0.46, 7.9, 8.7, 9.3], "bonds_at_the_saddle": "F–P 1.80 Å", "log10_prefactor": 12.8}, {"step": "Ni* → Ni(s)", "values": "as above"}, {"step": "3 Ni2Al3(s) → 2 Ni3Al4(s) + Al*", "times": "3/2", "reaction_energy_eV": {"rev-vdW-DF2": 0.41, "r²SCAN+rVV10": 0.43, "optB88-vdW": 0.48, "RPBE": 0.31}}, {"step": "2/3 Ni(s) + Al* → 1/3 Ni2Al3(s)", "times": "3/2", "values": "as above"}]}, "by_thermodynamics": {"about": "Each reactant's most favourable overall reaction by itself or with the film, whatever its rate, among the calculated solids and this network's gases, by rev-vdW-DF2's free energy at 300 °C.", "Ni(PF3)4": {"reaction": "9 Ni2Al3(s) + Ni(PF3)4(g) → 4 AlF3(s) + 19 NiAl(s) + 4 AlP(s)", "electronic energy, and free energy at 200, 300 and 400 °C with each gas at 1 bar, in eV": {"rev-vdW-DF2": [-21.88, -20.61, -20.35, -20.09], "r²SCAN+rVV10": [-24.06, -22.79, -22.53, -22.26], "optB88-vdW": [-23.24, -21.97, -21.71, -21.44], "RPBE": [-17.87, -16.6, -16.34, -16.07]}, "agreement": "The functionals agree on the sign at 300 °C, where they differ by up to 6.19 eV, or 31% of its mean size."}, "Al(CH3)3": {"reaction": "Al(CH3)3(g) → 1/4 Al4C3(s) + 9/4 CH4(g)", "electronic energy, and free energy at 200, 300 and 400 °C with each gas at 1 bar, in eV": {"rev-vdW-DF2": [-1.58, -1.92, -1.98, -2.05], "r²SCAN+rVV10": [-1.71, -2.04, -2.11, -2.17], "optB88-vdW": [-1.54, -1.87, -1.94, -2.01], "RPBE": [-1.28, -1.62, -1.69, -1.75]}, "agreement": "The functionals agree on the sign at 300 °C, where they differ by up to 0.42 eV, or 22% of its mean size."}, "H2": "none"}, "decomposition_in_the_gas": {"method": "Single points in Gaussian bases in our DFT code, on PBE0-D3(BJ) structures, for the single steps that a search with the learned potential OrbMol-v2 found likeliest. Saddles have transition-state theory's rates, and bonds that break without one a ceiling, from rejoining at every collision. The rates are for 10 Pa of the vapour in 100 Pa of N2, and are forward ones alone, so less is lost where the products rejoin. Surfaces, chains and routes of several steps aren't counted, and can be far faster. Against 5 measured rates of silanes' and aluminium alkyls' eliminations at high pressure, the rates were off by a mean factor of 18.1 in ωB97M-V, 19.8 in PBE0-D3(BJ) and 86.0 in r²SCAN-D4. As free-energy barriers, in ωB97M-V, 8 differences between them of over 0.2 eV (0.68 on average) were 29% off, and 100% had the right sign. So ωB97M-V missed our pass mark (tenfold, with differences under 50% off and 85% right in sign). No transition metal's rate was checked, nor the slowing at low pressure. These rates aren't in the simulation.", "Ni(PF3)4": {"fastest_at_400_°C": "Ni(PF3)4 → Ni(PF3)3 + PF3", "log10 of a ceiling on the calculated channels' forward rate per second at 200, 300 and 400 °C": {"ωB97M-V": [4.4, 6.3, 6.7], "PBE0-D3(BJ)": [3.4, 6.0, 6.6], "r²SCAN-D4": [0.8, 4.1, 6.1], "ωB97M(2)": [-0.8, 2.8, 5.3], "CCSD(T)": [2.4, 5.4, 6.5]}}, "Al(CH3)3": {"fastest_at_400_°C": "Al(CH3)3 → Al(CH3)2 + CH3", "log10 of a ceiling on the calculated channels' forward rate per second at 200, 300 and 400 °C": {"ωB97M-V": [-21.6, -14.8, -9.9], "PBE0-D3(BJ)": [-18.9, -12.6, -8.1], "r²SCAN-D4": [-17.6, -11.4, -7.1], "ωB97M(2)": [-21.1, -14.3, -9.6], "CCSD(T)": [-20.3, -13.7, -9.0]}}, "H2": {"fastest_at_400_°C": "H2 → 2 H", "log10 of a ceiling on the calculated channels' forward rate per second at 200, 300 and 400 °C": {"ωB97M-V": [-39.8, -31.6, -25.8], "PBE0-D3(BJ)": [-38.0, -30.1, -24.5], "r²SCAN-D4": [-39.4, -31.3, -25.6], "ωB97M(2)": [-39.8, -31.6, -25.8], "CCSD(T)": [-40.2, -31.9, -26.1]}}}}, "simulated_growth": {"about": "Simulated every 25 °C. Growth is the metal's atoms a nm² in the last cycle, and counts from 0.15. It's unlimited, as in chemical vapour deposition, if it's over 30 or if a dose of the precursor by itself still deposits over a quarter as much after 200 to 1,900 s of it, on the shared steps, which lack any traps or routes that this cycle's add. That deposit may then still be changing, by tenfold or more. What one reactant deposits otherwise is named at about that share, and etching is a net loss of the metal. Such rates assume an endless supply of gas. Self-limited growth needn't be saturated, since the cycle may clear the residues that stop a reactant by itself. A window is where growth is self-limited, the metal's share of the deposit is within 9 at.% of the film's, the precursor doesn't go on depositing with its residues, and no foreign solid is named. One is named only if it's favoured at the end of every dose (in unlimited growth, of the precursor's), among the elements and the incomplete set of compounds, nearly all binary, that were calculated. The face also has to hold over one atom a nm² of each of its foreign elements, even if only in whole ligands, so a solid may be favoured within a window too. Of several, the one that gains most for each of its atoms is named, though another may be more stable. All four functionals put every checked deposition from a halide, a carbonyl or RuO4 too far uphill, by about half of its enthalpy's mean size, so a lack of growth, or etching, may be false even where they agree.", "doubt": "Near or below the simulated amounts of C*, DFT's layers rebuild the face or react, so their saturation is unsure, and a real face may go on reacting.", "rev-vdW-DF2": {"outcomes": {"50 to 100 °C": "no growth of Ni2Al3", "125 to 325 °C": "no growth of Ni2Al3, with solid C favoured", "350 to 400 °C": "no growth of Ni2Al3, with solid C favoured; the co-reactant by itself, from the clean face, goes on depositing its own metal", "425 to 600 °C": "the cycles deposit an excess of the co-reactant's metal, with solid C favoured; the co-reactant by itself, from the clean face, goes on depositing its own metal", "625 to 650 °C": "the cycles deposit an excess of the co-reactant's metal, with solid Al4C3 favoured; the co-reactant by itself, from the clean face, goes on depositing its own metal"}, "°C": [100, 150, 200, 250, 300, 350, 400], "Ni in a cycle": [0, 0, 0, 0, 0, 0, 0], "Al in a cycle": [0, 0, 0, 0, 0, 0, 0.5], "Ni from the precursor alone": [0, 0, 0, 0, 0, 0, 0], "atoms from Al(CH3)3 alone, in one dose after a long exposure of the clean face": [0, 0, 0, 0, 0.021, 0.39, 3.5], "at_400_°C_where_the_cycles_give_no_growth": {"left_on_each_nm2": {"Al*": 12, "CH*": 3.7, "Al(CH3)*": 0.72, "C*": 0.37}, "most_limiting_step": "Ni(PF3)4* → Ni(PF3)3* + PF3*, in the dose and purge of Ni(PF3)4. Its barrier on the bare face is 0.77 eV. Made ten times faster both ways, it raises the growth a few cycles later from 3.1e-05 to 0.00031, the most of 37 tried that pile up no residue. Over the last 20 of 200 more cycles the mean growth is 0.00031 with that haste, and 3.1e-05 without."}}, "r²SCAN+rVV10": {"outcomes": {"50 to 125 °C": "no growth of Ni2Al3", "150 to 250 °C": "no growth of Ni2Al3, with solid C favoured", "275 to 300 °C": "no growth of Ni2Al3, with solid C favoured; the co-reactant by itself, from the clean face, goes on depositing its own metal", "325 to 450 °C": "the cycles deposit an excess of the co-reactant's metal, with solid C favoured; the co-reactant by itself, from the clean face, goes on depositing its own metal", "475 to 650 °C": "the cycles deposit an excess of the co-reactant's metal, with solid Al4C3 favoured; the co-reactant by itself, from the clean face, goes on depositing its own metal"}, "°C": [100, 150, 200, 250, 300, 350, 400], "Ni in a cycle": [0, 0, 0, 0, 0, 0, 0], "Al in a cycle": [0, 0, 0, 0.025, 8.7, 69], "Ni from the precursor alone": [0, 0, 0, 0, 0, 0, 0], "atoms from Al(CH3)3 alone, in one dose after a long exposure of the clean face": [0, 0, 0, 0.041, 8.7, 41], "at_300_°C_where_the_cycles_give_no_growth": {"left_on_each_nm2": {"Al*": 6.3, "Al(CH3)*": 5.5, "CH*": 4.3}}}, "optB88-vdW": {"outcomes": {"50 to 100 °C": "no growth of Ni2Al3", "125 to 325 °C": "no growth of Ni2Al3, with solid C favoured", "350 to 400 °C": "no growth of Ni2Al3, with solid C favoured; the co-reactant by itself, from the clean face, goes on depositing its own metal", "425 to 525 °C": "the cycles deposit an excess of the co-reactant's metal, with solid C favoured; the co-reactant by itself, from the clean face, goes on depositing its own metal", "550 to 575 °C": "the cycles deposit an excess of the co-reactant's metal, with solid Al4C3 favoured; the co-reactant by itself, from the clean face, goes on depositing its own metal", "600 to 650 °C": "the cycles deposit an excess of the co-reactant's metal, with solid AlP favoured; the co-reactant by itself, from the clean face, goes on depositing its own metal"}, "°C": [100, 150, 200, 250, 300, 350, 400], "Ni in a cycle": [0, 0, 0, 0, 0, 0, 0], "Al in a cycle": [0, 0, 0, 0, 0, 0, 0], "Ni from the precursor alone": [0, 0, 0, 0, 0, 0, -0.016], "atoms from Al(CH3)3 alone, in one dose after a long exposure of the clean face": [0, 0, 0, 0, 0, 0.28, 2.5], "at_400_°C_where_the_cycles_give_no_growth": {"left_on_each_nm2": {"Al*": 8.8, "Al(CH3)*": 3.0, "CH*": 3.0, "P*": 0.91}, "most_limiting_step": "The face is still slowly filling with P, of which the doses remove less than they bring."}}, "RPBE": {"outcomes": {"50 to 125 °C": "no growth of Ni2Al3", "150 to 275 °C": "no growth of Ni2Al3, with solid C favoured", "300 to 325 °C": "no growth of Ni2Al3, with solid C favoured; the co-reactant by itself, from the clean face, goes on depositing its own metal", "350 to 525 °C": "the cycles deposit an excess of the co-reactant's metal, with solid C favoured; the co-reactant by itself, from the clean face, goes on depositing its own metal", "550 °C": "the cycles deposit an excess of the co-reactant's metal, with solid Al4C3 favoured; the co-reactant by itself, from the clean face, goes on depositing its own metal", "575 to 650 °C": "the cycles deposit an excess of the co-reactant's metal, with solid C favoured; the co-reactant by itself, from the clean face, goes on depositing its own metal"}, "°C": [100, 150, 200, 250, 300, 350, 400], "Ni in a cycle": [0, 0, 0, 0, 0, 0, 0], "Al in a cycle": [0, 0, 0, 0, 0.025, 3.3, 27], "Ni from the precursor alone": [0, 0, 0, 0, 0, 0, 0], "atoms from Al(CH3)3 alone, in one dose after a long exposure of the clean face": [0, 0, 0, 0.0074, 0.31, 3.5, 4.7], "at_325_°C_where_the_cycles_give_no_growth": {"left_on_each_nm2": {"Al*": 11, "CH*": 4.2, "Al(CH3)*": 0.75}}}, "rev-vdW-DF2, if every adsorbate crowds every other": {"50 to 150 °C": "no growth of Ni2Al3", "175 to 200 °C": "no growth of Ni2Al3, with solid Al4C3 favoured", "225 to 350 °C": "no growth of Ni2Al3, with solid C favoured", "375 to 400 °C": "no growth of Ni2Al3, with solid C favoured; the co-reactant by itself, from the clean face, goes on depositing its own metal", "425 to 650 °C": "the cycles deposit an excess of the co-reactant's metal, with solid C favoured; the co-reactant by itself, from the clean face, goes on depositing its own metal"}}, "one_simulated_cycle": {"about": "Cycle 100 of rev-vdW-DF2's simulation at 400 °C, on each nm². Only the largest amounts are given.", "doses": [{"dose": "Ni(PF3)4", "gases_given_off_less_taken_up": {"H2(g)": 0.26, "Al(CH3)3(g)": 0.023, "CH3(g)": 0.011}, "left_after_its_purge": {"Al*": 12, "CH*": 3.6, "C*": 0.6, "Al(CH3)*": 0.5, "P*": 0.28}, "change_in_solids": {"Al(s)": 0.2}}, {"dose": "Al(CH3)3", "gases_given_off_less_taken_up": {"Al(CH3)3(g)": -13, "AlH(CH3)2(g)": 11, "CH3(g)": 11, "H2(g)": 2.6, "C2H2(g)": 0.35, "CH4(g)": 0.0094}, "left_after_its_purge": {"Al*": 12, "C*": 7.4, "Al(CH3)*": 1.3, "CH*": 0.98, "P*": 0.28}, "change_in_solids": {"Al(s)": 0.92}}, {"dose": "H2", "gases_given_off_less_taken_up": {"H2(g)": -7.2, "Al(CH3)3(g)": 1.1, "C2H2(g)": 0.38, "CH4(g)": 0.34, "C2H4(g)": 0.099, "CH3(g)": 0.059, "AlH(CH3)2(g)": 0.057}, "left_after_its_purge": {"Al*": 12, "CH*": 3.7, "Al(CH3)*": 0.72, "C*": 0.37, "P*": 0.28}, "change_in_solids": {"Al(s)": -0.62}}]}, "simulated_window_up_to_400_°C": {"rev-vdW-DF2": "none", "r²SCAN+rVV10": "none", "optB88-vdW": "none", "RPBE": "none", "agreement": "No functional has one.", "rev-vdW-DF2, if every adsorbate crowds every other": "none"}}